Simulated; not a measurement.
{"formula": "ScTi2N3", "space_group": "Immm", "property": "surface energy and work function", "of": {"face": "(0 1 0)", "termination": "ScTi2N3, with ScTi2N3 at 2.16 Å beneath it as cut"}, "method": {"name": "r²SCAN on a slab", "program": "dft", "known_error": "In our r²SCAN tests, work functions were 0.2 eV too low on average and up to 0.7 (37 faces of 16 crystals), and five elements' mean surface energies within 21% of measurement; compounds' are untested."}, "notes": ["Those differ slightly, which adds to the error of any difference between the runs, and can by itself fail a check.", "The surface stress is rough: in our test on one face of a metal, it went from 0.8 to 1.9 N/m with the mesh and the thickness.", "The cut breaks 28.8 Sc–Ti (3.05 Å), 14.4 Ti–N (2.16 Å), 14.4 Ti–Ti (3.06 Å) and 7.2 Sc–N (2.16 Å) bonds per nm², for the two new faces together.", "The slab is bare and stoichiometric. A learned potential (PET-OMat) chose its cut and starting positions, from which r²SCAN relaxed it. A reconstruction may have been missed, and no other thickness was tried."], "values": {"surface_energy_J_per_m2": 1.44, "work_function_eV": 2.46, "tensile_surface_stress_averaged_over_directions_N_per_m": 3.8, "outer_atoms_move_out_from_slab_middle_A": {"N": 0.01, "Ti": -0.16, "Sc": 0.02}}, "structure": {"cell": {"a": 3.044, "b": 4.321, "c": 9.139}, "sites": [["Sc", "2a", 0, 0, 0], ["Ti", "4i", 0, 0, 0.3344], ["N", "2d", 0.5, 0, 0.5], ["N", "4j", 0.5, 0, 0.1728]], "relaxed_in": "r²SCAN", "starting_structure": "a calculated one from the Alexandria database", "slab": {"atoms": 30, "thickness_A": 10.8, "surface_cell": {"a": 3.04, "b": 9.14, "gamma": 90.0}}}, "ground_state": {"method": "r²SCAN", "program": "dft", "energy_above_hull_meV_per_atom": 18, "magnetic_order": "none"}, "run_times": {"this_property": ["The learned potential PET-OMat, first guess at the structure, which DFT may not use (6 atoms): 7 s on 4 vCPUs (AMD EPYC).", "The learned potential PET-OMat, screening and relaxations of candidate slabs, 3 runs (at most 112 atoms): from 33 s (1 face) to 89 s (14 faces) on 16 vCPUs, summing to 3.1 min.", "r²SCAN relaxation in a fixed cell (30 atoms, 48 k-points, cell with vacuum, 6 steps): 55 s on 4 vCPUs (Intel Xeon 6975P-C).", "r²SCAN single point, 2 runs: 28 s (6 atoms, 3,240 k-points) and 86 s (30 atoms, 108 k-points, cell with vacuum) on 4 vCPUs (Intel Xeon).", "r²SCAN relaxation in a fixed cell, 3 runs (cell with vacuum): from 35 s (36 atoms, 54 k-points, 5 steps) to 65 s (48 atoms, 42 k-points, 6 steps) on 16 vCPUs (AMD EPYC), summing to 2.8 min.", "r²SCAN single point, 4 runs: from 25 s (12 atoms, 1,755 k-points) to 59 s (24 atoms, 198 k-points, cell with vacuum) on 16 vCPUs (AMD EPYC), summing to 2.4 min.", "r²SCAN single point (6 atoms, 3,366 k-points): 60 s on 4 vCPUs (AMD EPYC).", "r²SCAN single point (48 atoms, 99 k-points, cell with vacuum): 2.2 min on 16 vCPUs (AMD EPYC).", "Together these used 3.1 vCPU-hours.", "These runs were for 4 cuts of its faces together."]}}